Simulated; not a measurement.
{"formula": "BaSr2In6O12", "space_group": "P-6", "property": "relaxed structure and formation energy", "method": {"name": "r²SCAN", "program": "dft", "known_error": "On oxides and halides in our tests, it missed measured formation enthalpies by 0.07 eV per atom and volumes by 1% on average. Its competing phases and elements may have used any of our builds. Put on one zero, their energies agreed within 0.13 meV per atom in nine of ten, but about one magnetic run in fifty ended in another state."}, "notes": ["The hull is built from a list of measured and predicted phases of these elements, in the same method. Most of those were relaxed by a learned potential and then loosely by DFT, which in a few left the potential's cell as it was.", "A label such as Sr1 counts that element's sites, in the structure's order.", "The formation energy is relative to bcc Ba, fcc Sr (ferromagnetic in r²SCAN, unlike the real metal; the moments lower that metal by about 8 meV per Sr atom), tetragonal In and O₂ molecules.", "The gap in r²SCAN is typically 20 to 30% too narrow, by our tests."], "values": {"formation_energy_eV_per_atom": -2.2, "energy_above_hull_meV_per_atom": 18, "cohesive_energy_eV_per_atom": 4.78, "band_gap_eV": 2.59, "gap_is_direct": false, "least_direct_gap_eV": 2.67, "density_g_per_cm3": 6.91, "volume_Å3_per_atom": 13.65, "magnetic_order": "none", "dimensions_of_bonding": 3, "is_polar": false, "nearest_neighbours_Å": {"In–O": 2.16, "Sr–O": 2.48, "Ba–O": 2.73}, "neighbours": {"Ba": "9 O (3 at 2.73 and 6 at 3.01 Å)", "Sr1": "9 O (6 at 2.50 and 3 at 3.10 Å)", "Sr2": "9 O (6 at 2.48 and 3 at 3.31 Å), 3 In at 3.25 Å and 2 Sr at 3.31 Å [3 more O at 3.96 Å]", "In1 and In2": "6 O at 2.16 to 2.26 Å [InO₆ octahedron, angles 79 to 104°]", "O1": "3 In (2 at 2.16 and 1 at 2.17 Å), 1 Ba at 2.73 Å and 1 Sr at 3.10 Å", "O2 and O3": "3 In at 2.19 to 2.26 Å and 2 Sr at 2.48 to 2.50 Å", "O4": "3 In (1 at 2.20 and 2 at 2.21 Å), 2 Ba at 3.01 Å and 1 Sr at 3.31 Å"}, "shortest_distances_of_other_pairs_Å": {"Sr–In": 3.24, "Ba–Ba": 3.31, "In–In": 3.31, "Ba–In": 3.5}, "lowest_mixture_of_other_formulas": [{"formula": "SrIn2O4", "space_group": "Pnma", "share_of_atoms": 0.667, "formation_energy_eV_per_atom": -2.242, "structure_is_from": "the Materials Project"}, {"formula": "BaIn2O4", "space_group": "P2_1/m", "share_of_atoms": 0.333, "formation_energy_eV_per_atom": -2.17, "structure_is_from": "OQMD"}], "energy_above_that_mixture_meV_per_atom": 18}, "structure": {"cell": {"a": 9.996, "c": 3.313}, "sites": [["Ba", "1a", 0, 0, 0], ["Sr", "1c", "1/3", "2/3", 0], ["Sr", "1f", "2/3", "1/3", 0.5], ["In", "3j", 0.0016, 0.3506, 0], ["In", "3k", 0.3494, 0.3487, 0.5], ["O", "3j", 0.115, 0.8035, 0], ["O", "3j", 0.5223, 0.3969, 0], ["O", "3k", 0.1215, 0.52, 0.5], ["O", "3k", 0.2873, 0.104, 0.5]], "relaxed_in": "r²SCAN", "before_relaxation": {"source": "a calculated one from the Materials Project", "space_group": "P3", "cell": {"a": 10.125, "c": 3.355}, "sites": [["Ba", "1a", 0, 0, 0], ["Sr", "1b", "1/3", "2/3", 0.0871], ["Sr", "1c", "2/3", "1/3", 0.5875], ["In", "3d", 0.0019, 0.6505, 0.0886], ["In", "3d", 0.3493, 0.0011, 0.5853], ["O", "3d", 0.1123, 0.3062, 0.0857], ["O", "3d", 0.1234, 0.6015, 0.5876], ["O", "3d", 0.2923, 0.1867, 0.5864], ["O", "3d", 0.5224, 0.1254, 0.0869]]}}, "notes_on_the_results": {"notes": ["DFT reaches this structure both by itself and after a learned potential has taken the relaxation's first steps. No distortion of lower symmetry was looked for, except any that an order of spins or orbitals brings, so the crystal may be unstable against one.", "The crystal's relaxation began in space group P3 with 21 atoms in the primitive cell, and ended within 0.03 Å of the higher symmetry of space group P-6.", "Through its 9 O, Ba shares faces with 2 Ba and 3 In, edges with 6 In, and corners with 9 Sr and 6 In. Through its 9 O, Sr1 shares faces with 2 Sr and 3 In, edges with 6 In, and corners with 3 Ba and 6 In. Through its 9 O, Sr2 shares faces with 2 Sr and 3 In, edges with 6 In, and corners with 6 Ba and 6 In. Through its 6 O, In1 shares faces with 1 Ba and 1 Sr, edges with 2 Sr and 4 In, and corners with 2 Ba, 2 Sr and 4 In (In–O–In 123 to 126°). Through its 6 O, In2 shares a face with 1 Sr, edges with 2 Ba, 2 Sr and 4 In, and corners with 2 Sr and 4 In (In–O–In 123 to 126°).", "No other structure of this formula was found to lie lower.", "No moments survive from a start with parallel spins.", "The band gap is indirect, from a point near k = (0.01, 0.48, 0.25) to Γ. The least direct gap lies at Γ. Here k is in the reciprocal axes of the conventional cell."]}, "run_times": {"relaxation_and_ground_state": ["The learned potential PET-MAD, first guess at the structure, which DFT may not use (21 atoms): 14 s on 4 vCPUs (AMD EPYC).", "r²SCAN single point, 2 runs (21 atoms, spin-polarised): 16 s (36 k-points) and 32 s (45 k-points) on 4 vCPUs.", "r²SCAN relaxation, 2 runs (21 atoms, 5 steps): 19 s (24 k-points) and 46 s (45 k-points) on 4 vCPUs (Intel Xeon).", "r²SCAN relaxation (21 atoms, 144 k-points, 2 steps): 3 s on one H100 GPU.", "r²SCAN single point with band energies, 2 runs (21 atoms, 45 k-points): 11 s (bands at 51 k-points) and 12 s (bands at 59 k-points) on 16 vCPUs (AMD EPYC).", "r²SCAN single point with band energies (21 atoms, 45 k-points, bands at 19 k-points): 37 s on 4 vCPUs (Intel Xeon Platinum 8488C).", "Together these used 17 vCPU-minutes and 3 s of an H100."]}}